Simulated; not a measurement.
{"formula": "CeGdO2I2", "space_group": "P4mm", "property": "effective masses", "method": {"name": "r²SCAN+rVV10 without spin–orbit coupling or phonons, as the bare bands' conductivity masses, averaged over each edge's carriers at 300 K", "program": "The DFT code and BoltzTraP2 26.3.1"}, "notes": ["A carrier's mass is the harmonic mean over directions.", "The distance to the next band is the least at one k-point, among the states within 0.1 eV of the edge.", "The masses are averaged over magnetic domains.", "Spin–orbit coupling on its heavy atoms can change the masses markedly.", "The moments are held in their order, which a real crystal may have lost at 300 K. Another order, even of nearly the same energy, can halve or double a heavy mass.", "Values are capped at 50 mₑ. A heavier mass is only rough, and the interpolation's noise can make it far too light.", "The remaining notes are on the crystal's structure and ground state.", "r²SCAN leaves the 4f electron of trivalent Ce at the Fermi level, which can make an insulator a metal. A partly filled 4f shell has several states in r²SCAN, and a calculation can end in one that is up to 0.1 eV per atom above the lowest.", "Beside the open 4f shell of trivalent Ce, Eu or Yb, the gap in r²SCAN+rVV10 usually opens at the 4f levels, and was 4 to 8 times too narrow in our tests on five oxides.", "r²SCAN+rVV10 can choose the wrong magnetic order, or give one to a crystal that really has none."], "caution": "Some of these results are doubtful; see the notes after them.", "values": {"electron_mass_mₑ": 3.3, "electron_masses_by_direction_mₑ": {"in the ab plane": 2.2, "along c": "over 50"}, "electron_density_of_states_mass_mₑ": 3.9, "effective_density_of_conduction_states_at_300_K_per_cm3": 1.9e+20, "distance_to_the_next_conduction_band_of_its_spin_eV": 0.2, "hole_mass_mₑ": "over 50", "hole_masses_by_direction_mₑ": {"in the ab plane": "over 50", "along c": "over 50"}, "hole_density_of_states_mass_mₑ": 23, "effective_density_of_valence_states_at_300_K_per_cm3": 2.8e+21, "distance_to_the_next_valence_band_of_its_spin_eV": 2.3}, "structure": {"cell": {"a": 4.034, "c": 9.175}, "sites": [["Ce", "1a", 0, 0, 0], ["Gd", "1b", 0.5, 0.5, 0.25], ["O", "2c", 0.5, 0, 0.1309], ["I", "1a", 0, 0, 0.4524], ["I", "1b", 0.5, 0.5, 0.7948]], "relaxed_in": "r²SCAN+rVV10", "starting_structure": "a calculated one from the Open Quantum Materials Database"}, "ground_state": {"method": "r²SCAN+rVV10", "program": "dft", "energy_above_hull_meV_per_atom": 8, "magnetic_order": "antiferromagnetic"}, "notes_on_the_results": {"notes": ["Electrons: 2.21 mₑ in the ab plane and 360 along c, with a harmonic mean of 3.30. Their density-of-states mass, with all bands and valleys, is 3.87 mₑ. At the edge's own wavevector, the next band of its spin lies 0.32 eV higher. Among the states within 0.1 eV of the edge, that vertical distance falls to about 0.20 eV.", "Holes: 110 mₑ in the ab plane and 2500 along c, with a harmonic mean of 160. Their density-of-states mass, with all bands and valleys, is 23.4 mₑ. At the edge's own wavevector, the next band of its spin lies 3.00 eV lower. Among the states within 0.1 eV of the edge, that vertical distance falls to about 2.30 eV.", "HSE06 puts a band edge in another valley, so the masses may differ from these.", "The gap of these bands, 0.72 eV, is well under HSE06's, 3.60, so their edges may be other states than the real ones, or have other shapes.", "The conduction band may be cerium's 4f, which r²SCAN misplaces.", "The magnetic cell is twice as large as the crystal's primitive cell. That folds the bands, so the next band can be the same one, brought from another wavevector."], "on_the_method": {"known_error": "We have no test on magnets or on bands as narrow as its electrons' and holes', whose masses depend strongly on the functional, and whose real carriers often hop as small polarons."}}, "run_times": {"this_property": ["r²SCAN+rVV10 single point with band energies, 5 runs (12 atoms, 126 k-points, spin-polarised): from 49 s (bands at 27 k-points) to 73 s (bands at 320 k-points) on 16 vCPUs, summing to 4.8 min.", "BoltzTraP2, band interpolation and Boltzmann transport (12 atoms, 8 bands, 165 irreducible k-points): 8 s on 4 vCPUs (Intel Xeon).", "Together these used 78 vCPU-minutes."]}}